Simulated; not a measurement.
{"formula": "C8H5BF3IO4", "space_group": "P-1", "property": "spin–orbit splittings at the band edges", "method": {"name": "r²SCAN with spin–orbit coupling", "program": "dft", "known_error": "In our tests on 11 semiconductors with no atom heavier than tellurium, r²SCAN's split-off energies were typically 5% under the measured ones (in Carrier and Wei, arXiv:cond-mat/0403409), while its gaps are usually too narrow, and its spin splittings have had only one test against measurement (Sakano et al., arXiv:1205.3005)."}, "notes": ["The bands, and so the gap, were made self-consistent with spin–orbit coupling, with no atom moved.", "The crystal has an inversion, which with time reversal keeps every level twofold, so no band's spins are split.", "Coordinates of k are in the reciprocal axes of the conventional cell.", "The remaining notes are on the crystal's structure and ground state.", "In a crystal of molecules, the gap in r²SCAN+rVV10 was typically 35 to 45% narrower than by G₀W₀ in our tests."], "caution": "The crystal's structure or ground state is in some doubt; see the notes after the results.", "values": {"r²SCAN_gap_without_the_coupling_eV": 3.51, "r²SCAN_gap_with_the_coupling_eV": 3.5, "valence_top_at": "zone-boundary point k = (0, 0, 0.5)", "conduction_bottom_at": "near k = (0.08, 0.17, 0.5)", "valence_spin_splitting_meV": 0, "valence_spin_splitting_coefficient_α_eV_Å": 0, "conduction_spin_splitting_meV": 0, "conduction_spin_splitting_coefficient_α_eV_Å": 0}, "structure": {"cell": {"a": 5.37, "b": 7.142, "c": 13.536, "alpha": 89.67, "beta": 88.5, "gamma": 107.39}, "sites": [["C", "2i", 0.0363, 0.2093, 0.1951], ["C", "2i", 0.0426, 0.804, 0.7064], ["C", "2i", 0.1059, 0.3015, 0.3688], ["C", "2i", 0.1874, 0.7907, 0.0772], ["C", "2i", 0.2643, 0.829, 0.1866], ["C", "2i", 0.284, 0.336, 0.1714], ["C", "2i", 0.351, 0.4296, 0.3417], ["C", "2i", 0.4406, 0.4459, 0.2439], ["H", "2i", 0.0182, 0.3069, 0.619], ["H", "2i", 0.0854, 0.8758, 0.861], ["H", "2i", 0.3537, 0.3471, 0.0952], ["H", "2i", 0.367, 0.4569, 0.7761], ["H", "2i", 0.4738, 0.5126, 0.3985], ["B", "2i", 0.0134, 0.7403, 0.5245], ["O", "2i", 0.1111, 0.3487, 0.5561], ["O", "2i", 0.0984, 0.7716, 0.2527], ["O", "2i", 0.2524, 0.8798, 0.5169], ["O", "2i", 0.4942, 0.0748, 0.8064], ["I", "2i", 0.4019, 0.9929, 0.6493], ["F", "2i", 0.0638, 0.3112, 0.9302], ["F", "2i", 0.2282, 0.9618, 0.0282], ["F", "2i", 0.3311, 0.691, 0.0313]], "relaxed_in": "r²SCAN+rVV10", "starting_structure": "a measured one from the Crystallography Open Database"}, "ground_state": {"method": "r²SCAN+rVV10", "program": "dft", "energy_above_hull_meV_per_atom": 388, "magnetic_order": "none"}, "notes_on_the_results": {"notes": ["Without the coupling, neither edge is a threefold level that lies clear of the other bands, so no split-off energy is given.", "The remaining notes are on the crystal's structure and ground state.", "The crystal's relaxation moved far from the starting structure.", "Its volume ends 8% smaller and its cell's b ends 10% shorter than in the measured structure from which it began. The calculation leaves out thermal and zero-point expansion."]}, "run_times": {"this_property": ["r²SCAN single point, 2 runs (44 atoms): 8 s (24 k-points) and 29 s (96 k-points) on 16 vCPUs (Intel Xeon).", "r²SCAN single point with band energies, 2 runs (44 atoms, 24 k-points): 19 s (bands at 87 k-points) and 25 s (bands at 39 k-points) on 16 vCPUs.", "r²SCAN+SOC single point with band energies (44 atoms, 24 k-points, with a search for the band edges over many further k-points): 39 s on 16 vCPUs (Intel Xeon).", "Together these used 32 vCPU-minutes."]}}